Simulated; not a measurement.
{"formula": "Pb6Se5", "space_group": "C2/m", "property": "relaxed structure and formation energy", "method": {"name": "r²SCAN+rVV10", "program": "dft", "known_error": "On compounds with a large volume per atom in our tests, it missed measured formation enthalpies by 0.06 eV per atom and volumes by 1.7% on average. Its competing phases and elements may have used any of our builds. Put on one zero, their energies agreed within 0.13 meV per atom in nine of ten, but about one magnetic run in fifty ended in another state."}, "notes": ["A learned potential took the relaxation's first steps, and DFT finished it. No distortion of lower symmetry was looked for, except any that an order of spins or orbitals brings, so the crystal may be unstable against one.", "The values with spin–orbit coupling rest on a further run, with no atom moved. All the others leave it out. In our tests on four compounds of Pb, formation energies lay 0.12 eV per atom below measured enthalpies on average without the coupling, and 0.03 below with it.", "The hull is built from a list of measured and predicted phases of these elements, in the same method. Most of those were relaxed by a learned potential and then loosely by DFT, which in a few left the potential's cell as it was.", "Without spin–orbit coupling, which lowers free atoms of Tl, Pb, Bi and Po, the cohesive energy is too high.", "The states at the Fermi level are averaged over about 0.1 eV.", "A label such as Pb1 counts that element's sites, in the structure's order.", "The formation energy is relative to fcc Pb and trigonal Se.", "Our list of phases has no other structure of this formula, so none was compared."], "structure": {"cell": {"a": 7.348, "b": 12.75, "c": 7.431, "beta": 109.3}, "sites": [["Pb", "4i", 0.2624, 0, 0.7514], ["Pb", "8j", 0.2341, 0.3424, 0.736], ["Se", "2a", 0, 0, 0], ["Se", "4g", 0, 0.3239, 0], ["Se", "4h", 0, 0.1653, 0.5]], "relaxed_in": "r²SCAN+rVV10", "before_relaxation": {"source": "a calculated one from the Alexandria database", "space_group": "C2/m", "cell": {"a": 7.454, "b": 12.914, "c": 7.514, "beta": 109.3}, "sites": [["Pb", "4i", 0.2608, 0, 0.7514], ["Pb", "8j", 0.2369, 0.3412, 0.7381], ["Se", "2a", 0, 0, 0], ["Se", "4g", 0, 0.3262, 0], ["Se", "4h", 0, 0.1662, 0.5]]}}, "values": {"formation_energy_eV_per_atom": -0.498, "energy_above_hull_meV_per_atom": 110, "cohesive_energy_eV_per_atom": 3.42, "band_gap_eV": 0.0, "states_at_fermi_level_per_eV_per_atom": 0.08, "unenhanced_sommerfeld_coefficient_mJ_per_K2_per_mol_of_atoms": 0.19, "density_g_per_cm3": 8.28, "volume_Å3_per_atom": 29.87, "magnetic_order": "none", "formation_energy_with_spin_orbit_eV_per_atom": -0.414, "band_gap_with_spin_orbit_eV": 0.0, "states_at_fermi_level_with_spin_orbit_per_eV_per_atom": 0.15, "dimensions_of_bonding": 3, "is_polar": false, "nearest_neighbours_Å": {"Pb–Se": 3.02}, "neighbours": {"Pb1": "5 Se (2 at 3.04, 2 at 3.06 and 1 at 3.08 Å) [PbSe₅ square pyramid]", "Pb2": "5 Se (2 at 3.02, 2 at 3.03 and 1 at 3.10 Å) [PbSe₅ square pyramid]", "Se1": "6 Pb (4 at 3.03 and 2 at 3.08 Å)", "Se2": "6 Pb (2 at 3.02, 2 at 3.06 and 2 at 3.10 Å)", "Se3": "6 Pb (2 at 3.02, 2 at 3.03 and 2 at 3.04 Å)"}, "lowest_mixture_of_other_formulas": [{"formula": "PbSe", "space_group": "Fm-3m", "share_of_atoms": 0.909, "formation_energy_eV_per_atom": -0.669, "structure_is_from": "the Materials Project"}, {"formula": "Pb", "share_of_atoms": 0.091}], "energy_above_that_mixture_meV_per_atom": 110}, "notes_on_the_results": {"notes": ["Through its 5 Se, each Pb shares edges with 8 Pb, and corners with 9 Pb (Pb–Se–Pb 83 to 180°).", "No moments survive from a start with parallel spins.", "It has no gap, as the valence and conduction bands overlap, by at least 0.48 eV.", "With spin–orbit coupling it has no gap, as the valence and conduction bands overlap by at least 0.47 eV. Without it there is none, as they overlap by at least 0.48 eV. The two overlaps come from different k-points, so a change in them needn't all be the coupling's."]}, "run_times": {"relaxation_and_ground_state": ["The learned potential PET-MAD, first guess at the structure, which DFT may not use (11 atoms): 10 s on 4 vCPUs (Intel Xeon).", "r²SCAN+rVV10 single point (11 atoms, 3×3×3 k-mesh, spin-polarised): 15 s on 4 vCPUs (AMD EPYC).", "r²SCAN+rVV10 single point, 3 runs (11 atoms): from 7 s (108 k-points, light settings) to 14 s (288 k-points) on 16 vCPUs (AMD EPYC), summing to 30 s.", "r²SCAN+rVV10 relaxation (11 atoms, 5×5×5 k-mesh, 6 steps): 15 s on 16 vCPUs (AMD EPYC).", "r²SCAN+rVV10 single point with band energies, 3 runs (11 atoms, 135 k-points): from 10 s (bands at 34 k-points) to 15 s (bands at 241 k-points) on 16 vCPUs (AMD EPYC), summing to 36 s.", "r²SCAN+rVV10 single point with density of states (11 atoms, 4×4×4 k-mesh, 8×8×8 k-mesh for the density of states): 13 s on 16 vCPUs (AMD EPYC).", "r²SCAN+rVV10+SOC single point with density of states (11 atoms, 4×4×4 k-mesh, 8×8×8 k-mesh for the density of states): 43 s on 16 vCPUs (AMD EPYC).", "r²SCAN+rVV10+SOC single point with band energies (11 atoms, 4×4×4 k-mesh, bands at 13 k-points): 22 s on 16 vCPUs (AMD EPYC).", "Together these used 44 vCPU-minutes."]}}